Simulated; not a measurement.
{"formula": "NaAl(PO4)F", "space_group": "C2/c", "property": "quasiparticle band gap", "method": {"name": "G₀W₀ from r²SCAN, without phonons or spin–orbit coupling", "program": "dft", "known_error": "In our tests on 11 crystals to which it gave over 7 eV, G₀W₀ from r²SCAN missed the measured band gap by 0.45 eV on average and by up to 0.9, and was too wide in all five oxides and too narrow in three of four fluorides."}, "notes": ["Excitons absorb light below this gap: by some tens of meV in a covalent semiconductor, by up to several tenths of an eV in an oxide, and by 1 to 4 eV where molecular ions or separate groups, such as NO₂⁻ or VO₄³⁻, hold them.", "The DFT code gives the quasiparticle levels, and our own scripts extrapolate them in plane waves and k-points and interpolate them onto a denser mesh of k-points."], "structure": {"cell": {"a": 6.414, "b": 8.228, "c": 6.879, "beta": 115.46}, "sites": [["Na", "4e", 0, 0.332, 0.25], ["Al", "4a", 0, 0, 0], ["P", "4e", 0, 0.6828, 0.25], ["O", "8f", 0.0947, 0.2095, 0.6217], ["O", "8f", 0.1916, 0.43, 0.9027], ["F", "4e", 0, 0.07, 0.25]], "relaxed_in": "r²SCAN", "starting_structure": "a measured one from the Crystallography Open Database"}, "values": {"band_gap_eV": 9.72, "gap_type": "direct", "valence_top_at": "Γ", "conduction_bottom_at": "Γ", "least_direct_gap_eV": 9.72, "numerical_error_eV": 0.1, "quasiparticle_weight_at_valence_top": 0.83, "quasiparticle_weight_at_conduction_bottom": 0.88, "gap_between_the_same_states_in_r²SCAN_eV": 6.6, "gap_between_the_same_states_with_bare_exchange_eV": 16.8}, "ground_state": {"method": "r²SCAN", "program": "dft", "energy_above_hull_meV_per_atom": 0, "band_gap_eV": 6.6, "magnetic_order": "none"}, "notes_on_the_results": {"notes": ["On 48 k-points, with the screening and the empty bands cut off at 100 eV, G₀W₀'s gap is an unconverged 9.11 eV. Extrapolating the mesh, from 24 and 48 points, changes that by 0.00 eV. Extrapolating the basis, by runs with harder PAW files and cutoffs of up to 260 eV on a coarser mesh, and by a remainder that is fitted to higher cutoffs in small cells, changes it by +0.62 eV. The numerical error is about ±0.10 eV, mostly from the basis.", "Leaving out phonons usually makes so wide a gap wider than the real one, but G₀W₀ itself can fall short here, and the two errors then partly cancel: against measured gaps with the phonons' narrowing removed, G₀W₀ from r²SCAN was 0.3 eV too narrow in MgO and 0.9 in LiF."]}, "run_times": {"this_property": ["G₀W₀@r²SCAN quasiparticle energies with their ground state, 4 runs (16 atoms): from 7 s (2×2×2 k-mesh, 420 bands, 100 eV screening cutoff) to 27 s (2×2×2 k-mesh, 845 bands, 165 eV screening cutoff) on 4 vCPUs (AMD EPYC), summing to 79 s.", "G₀W₀@r²SCAN quasiparticle energies with their ground state, 2 runs (16 atoms): 13 s (48 k-points, 420 bands, 100 eV screening cutoff) and 40 s (2×2×2 k-mesh, 1,616 bands, 260 eV screening cutoff) on 16 vCPUs.", "r²SCAN single point with band energies (16 atoms, 63 k-points, bands at 18 k-points): 6 s on 4 vCPUs (AMD EPYC).", "Together these used 20 vCPU-minutes."]}}